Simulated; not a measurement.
{"formula": "Cs2Ho2PaS6", "space_group": "C2/m", "property": "band gap", "method": {"name": "HSE06, without phonons or spin–orbit coupling", "program": "our DFT code", "known_error": "We have no test on such magnets, and in our tests on four magnetic dioxides of actinides HSE06 missed the measured gap by 0.3 eV on average."}, "notes": ["Real 4f levels can lie within the gap, and absorb light below it.", "HSE06 with spin–orbit coupling isn't set up here for magnets.", "Spin–orbit coupling, which is left out, splits a partly filled f shell, and may change this gap markedly.", "Coordinates of k are in the reciprocal axes of the conventional cell.", "The remaining notes are on the crystal's structure and ground state.", "Few compounds of Pa have been made, so a missing competing phase is likelier than usual.", "Ho is calculated as trivalent, with its 4f electrons held in the core, so their moment and levels are left out. Its PAW file is pslibrary's, regenerated with an added f projector that was set by agreement with VASP.", "A partly filled 5f shell has several states in r²SCAN, and a calculation can end in one that is up to 0.1 eV per atom above the lowest, with another gap and another ranking of the magnetic orders.", "r²SCAN puts the filled 5f levels of protactinium too high and the empty ones too low, so the real gap may be much wider than r²SCAN's.", "The ground state's values with spin–orbit coupling are our DFT code's without it, plus the changes that VASP finds in r²SCAN, since our DFT code can't add it with our PAW files that hold 4f electrons in the core.", "r²SCAN+rVV10 can choose the wrong magnetic order, or give one to a crystal that really has none."], "caution": "The crystal's structure or ground state is in some doubt; see the notes after the results.", "structure": {"cell": {"a": 6.941, "b": 12.04, "c": 8.5, "beta": 106}, "sites": [["Cs", "4g", 0, 0.1677, 0], ["Ho", "4h", 0, 0.3336, 0.5], ["Pa", "2c", 0, 0, 0.5], ["S", "4i", 0.2731, 0, 0.3209], ["S", "8j", 0.2266, 0.1671, 0.6788]], "relaxed_in": "r²SCAN+rVV10", "starting_structure": "a calculated one from the Alexandria database"}, "values": {"band_gap_eV": 1.95, "gap_type": "direct", "valence_top_at": "zone-boundary point k = (0, 1, 0)", "conduction_bottom_at": "zone-boundary point k = (0, 1, 0)", "least_direct_gap_eV": 1.95, "band_gap_with_spin_orbit_eV": null}, "ground_state": {"method": "r²SCAN+rVV10", "program": "our DFT code", "energy_above_hull_meV_per_atom": 0, "band_gap_eV": 0.64, "band_gap_with_spin_orbit_eV": 0.55, "magnetic_order_without_4f_moments": "ferromagnetic", "kind_of_order_is_decided_in_this_method": false}, "notes_on_the_results": {"notes": ["Both edges belong to the majority spin.", "The conduction bands are as low at the zone-boundary point k = (0.5, 0.5, −0.5), to within 0.01 eV.", "The remaining notes are on the crystal's structure and ground state.", "The ground state's moments on protactinium are the spins alone, without the orbital moments that spin–orbit coupling brings. The real moments on protactinium, and their order, may be quite different, or they may vanish.", "The magnetic order is undecided, since the lowest states are too close to rank with confidence."]}, "run_times": {"this_property": ["Our DFT code, HSE06 single point with band energies, 2 runs (11 atoms, 3×3×3 k-mesh, bands at 5 k-points, spin-polarised): 4.4 to 7.9 min each on 16 vCPUs (Intel Xeon).", "Our DFT code, PBEsol+U single point, 2 runs (11 atoms, 12 k-points, spin-polarised): 11 to 22 s each on 4 vCPUs (Intel Xeon).", "Our DFT code, PBEsol+U search for the lowest filling of the orbitals (11 atoms, 12 k-points, spin-polarised, light settings): 87 s on 4 vCPUs (Intel Xeon).", "Together these used 3.4 vCPU-hours."]}}